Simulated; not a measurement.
{"material": "P-6m2 TaN(10-10) on I4/mmm NbPd₃(001)", "family": "joints between two conductors", "design": {"substrate": "NbPd3", "film": "TaN P-6m2", "fit": 1}, "method": "One abrupt interface between two stoichiometric slabs in vacuum, at 0 K, with the film strained to the substrate. Indices are on the axes of each space group's standard setting. Each crystal was relaxed beforehand in r²SCAN+rVV10 in VASP. The learned potential PET-MAD ranked its faces and endings, and with D3 chose the arrangement, and but for magnetic metals and some other magnets set the film's thinning and inner displacements and each slab's far face, which DFT holds as they are. r²SCAN+rVV10 in our DFT code (PAW, 480 eV, dipole correction) relaxed up to 6 Å on each side of the interface, and the same atoms of each slab alone, for up to three pairs of endings. The values are those of the pair with the highest work of separation less the cost of its two cuts, which is the potential's less what the bare slabs gain in DFT.", "check_against_measurements": {"summary": "The works were compared with published values for 30 pairs. The 6 pairs of solid elements, whose values rest on estimated surface energies, were 0.27 J/m² off (root mean square), but the 24 of a metal on a carbide, nitride or boride, mostly measured as liquid drops and then raised by 28% (the median by which the solid metals' calculated surface energies exceed their liquids' measured surface tensions), were 1.3 J/m² too high on average, and their differences hardly beat predicting none (1.15 against 1.26 J/m²). The work functions of 41 faces, nearly all of elements, were 0.31 eV off, and 0.11 eV too low on average. Works between other compounds, and the distance, are unchecked. About a fifth of the library was added after this comparison: most of its magnets, ordered alloys and semimetals, every crystal of over 24 atoms, and those with Pr, Nd or a noble gas.", "properties": {"work of separation": {"bar": "missed, with an error in a change of 1.18 J/m², against a bar of 0.45 and 1.44 for predicting no change", "least_change_taken_as_resolved": "1.45 J/m²"}, "contact potential": {"bar": "missed, with an error in a change of 0.41 eV, against a bar of 0.30 and 0.82 for predicting no change", "least_change_taken_as_resolved": "0.45 eV"}}}, "warnings": ["Nothing tests how far the two crystals would react in time, or whether this interface could be grown. Other faces, endings or oxygen contents can give very different values."], "substrate": {"formula": "NbPd3", "space_group": "I4/mmm", "lattice_lengths_A": [3.896, 3.896, 7.995], "face": "(001)", "cells_in_the_ending": 1, "outer_planes_before_relaxing": "NbPd, Pd₂ at 2.0 Å", "on_the_relaxed_bare_face": "each element's outermost atom lies at a depth of 0.0 Å for Pd and 0.1 Å for Nb", "bare_work_function_eV": 4.77}, "film": {"formula": "TaN", "space_group": "P-6m2", "lattice_lengths_A": [2.931, 2.931, 2.881], "face": "(10-10)", "cells_in_the_ending": 1, "outer_planes_before_relaxing": "N, Ta at 0.8 Å, N at 2.5 Å", "on_the_relaxed_bare_face": "each element's outermost atom lies at a depth of 0.0 Å for N and 0.6 Å for Ta", "note": "The lattice lengths are the unstrained crystal's, and the bare levels the strained film's.", "bare_work_function_eV": 5.47}, "fit": "9 cells of TaN(10-10) on 5 of NbPd₃(001), with [1-210] along [120], in 75.9 Å² and 150 atoms; the film is strained by +0.8% and −0.9% in the plane and +0.2% along its normal", "values": {"work_of_separation_J_per_m2": 3.25, "shortest_distance_across_A": 2.05, "contact_potential_eV": 0.7}, "standard_errors": {}, "definitions": {"work_of_separation_J_per_m2": "The energy to part the interface into two relaxed slabs, with the film still strained.", "shortest_distance_across_A": "The shortest distance between an atom of the substrate and one of the film.", "contact_potential_eV": "The film's work function less the substrate's, on the bare faces that join."}, "search": ["the learned potential PET-MAD, with D3's dispersion, relaxed 32 placings of 2 pairs of endings, and has a work of separation of 3.30 J/m² for this one", "NbPd₃ ends, before relaxing and in one cell of its face, in NbPd, Pd₂ at 2.0 Å", "TaN ends, before relaxing and in one cell of its face, in N, Ta at 0.8 Å, N at 2.5 Å"], "other_endings": ["in the same DFT with NbPd₃ ending in Pd₂, NbPd at 2.0 Å, which ranks 1.11 J/m² behind: contact potential +1.07 eV and work of separation 2.13 J/m², with a bare work function of 4.40 eV for NbPd₃ and N–Pd nearest across (its joined cell's furthest atom, of N, moved 0.24 Å)"], "bonding": "shortest distance across 2.05 Å (N–Nb, the film's atom first); contacts within 1.17 times their covalent radii and 0.7 Å of both atoms' shortest: N–Nb 6.6 per nm² at 2.05–2.12 Å, N–Pd 5.3 per nm² at 2.07–2.09 Å, Ta–Pd 1.3 per nm² at 2.90 Å", "structure": {"cell_A": [[3.896, 7.793, 0.0], [-7.793, 3.896, 0.0], [0.0, 0.0, 35.84]], "symbols": "Pd Pd Nb Pd Pd Pd Nb Pd Pd Pd Nb Pd Pd Pd Nb Pd Pd Pd Nb Pd Pd Pd Nb Pd Pd Pd Nb Pd Pd Pd Nb Pd Pd Pd Nb Pd Pd Pd Nb Pd Pd Pd Nb Pd Pd Pd Nb Pd Pd Pd Nb Pd Pd Pd Nb Pd Pd Pd Nb Pd Ta N Ta N Ta N Ta N Ta N Ta N Ta N Ta N Ta N Ta N Ta N Ta N Ta N Ta N Ta N Ta N Ta N Ta N Ta N Ta N Ta N Ta N Ta N Ta N Ta N Ta N Ta N Ta N Ta N Ta N Ta N Ta N Ta N Ta N Ta N Ta N Ta N Ta N Ta N Ta N Ta N Ta N Ta N Ta N Ta N", "substrate_atoms": 60, "positions_from_the_learned_potential_A": [[-1.95, 3.9, 6.56], [-3.89, 5.85, 6.56], [-3.89, 3.9, 8.41], [-1.95, 5.85, 8.43], [-3.89, 5.84, 10.44], [-1.95, 3.9, 10.44], [-1.93, 5.82, 12.43], [-3.91, 3.89, 12.42], [-1.94, 3.89, 14.4], [-3.85, 5.79, 14.42], [-4.14, 3.75, 16.53], [-1.88, 5.74, 16.44], [-1.95, 7.8, 6.56], [-3.89, 9.74, 6.56], [-3.89, 7.8, 8.41], [-1.95, 9.74, 8.43], [-3.89, 9.74, 10.44], [-1.95, 7.79, 10.44], [-1.97, 9.73, 12.42], [-3.89, 7.77, 12.42], [-1.96, 7.74, 14.42], [-3.9, 9.75, 14.38], [-3.83, 7.56, 16.49], [-2.09, 9.68, 16.42], [-5.84, 3.9, 6.56], [0.0, 1.95, 6.56], [-7.79, 3.9, 8.41], [-5.85, 5.85, 8.43], [0.0, 1.95, 10.44], [-5.84, 3.9, 10.44], [-5.84, 5.84, 12.43], [-0.01, 0.02, 12.42], [-5.89, 3.86, 14.4], [-0.03, 2.0, 14.39], [-0.05, 0.29, 16.48], [-5.83, 5.84, 16.18], [-5.84, 7.8, 6.56], [0.0, 5.85, 6.56], [0.0, 3.9, 8.41], [1.95, 5.85, 8.43], [0.0, 5.84, 10.44], [-5.84, 7.79, 10.44], [1.97, 5.86, 12.42], [0.02, 3.91, 12.42], [-5.79, 7.83, 14.4], [0.05, 5.84, 14.43], [0.26, 3.97, 16.47], [2.06, 5.91, 16.45], [1.95, 7.8, 6.56], [-3.89, 1.95, 6.56], [0.0, 7.8, 8.41], [-1.95, 1.95, 8.43], [-3.89, 1.95, 10.44], [1.95, 7.79, 10.44], [-1.96, 1.97, 12.43], [0.0, 7.79, 12.43], [1.95, 7.84, 14.44], [-0.06, 9.74, 14.42], [-0.04, 7.8, 16.33], [-2.02, 2.02, 16.43], [-3.36, 11.07, 29.28], [-2.71, 9.12, 28.44], [-4.01, 9.76, 26.76], [-3.37, 7.82, 25.91], [-3.37, 11.06, 24.22], [-2.72, 9.12, 23.37], [-4.02, 9.76, 21.68], [-3.37, 7.82, 20.86], [-4.68, 8.49, 19.13], [-2.76, 9.04, 18.35], [-5.96, 5.87, 29.28], [-5.31, 3.92, 28.44], [-6.61, 4.57, 26.76], [-2.07, 10.41, 25.91], [-5.96, 5.87, 24.22], [-5.31, 3.92, 23.37], [-6.61, 4.57, 21.66], [-2.05, 10.41, 20.85], [-3.35, 11.03, 19.15], [-5.23, 3.92, 18.38], [-4.66, 8.47, 29.28], [-4.01, 6.52, 28.44], [-5.31, 7.17, 26.76], [-4.67, 5.22, 25.91], [-4.67, 8.47, 24.22], [-4.02, 6.52, 23.37], [-5.32, 7.16, 21.67], [-4.67, 5.23, 20.84], [-5.96, 5.86, 19.04], [-4.01, 6.6, 18.38], [-0.77, 9.77, 29.28], [-0.12, 7.82, 28.44], [-1.41, 8.46, 26.76], [-0.77, 6.52, 25.91], [-0.77, 9.76, 24.22], [-0.12, 7.82, 23.37], [-1.41, 8.47, 21.67], [-0.76, 6.52, 20.85], [-2.07, 7.16, 19.11], [-0.1, 7.81, 18.35], [-3.36, 4.57, 29.28], [-2.71, 2.62, 28.44], [-4.01, 3.27, 26.76], [0.53, 9.11, 25.91], [-3.37, 4.57, 24.22], [-2.72, 2.62, 23.37], [-4.01, 3.27, 21.67], [0.53, 9.11, 20.83], [-0.77, 9.76, 19.09], [-2.78, 2.68, 18.33], [-2.06, 7.17, 29.28], [-1.41, 5.22, 28.44], [-2.71, 5.87, 26.76], [-2.07, 3.92, 25.91], [-2.07, 7.17, 24.22], [-1.42, 5.22, 23.37], [-2.71, 5.87, 21.68], [-2.07, 3.92, 20.86], [-3.34, 4.61, 19.14], [-1.37, 5.19, 18.41], [1.83, 8.47, 29.28], [2.48, 6.52, 28.44], [1.18, 7.17, 26.76], [1.83, 5.22, 25.91], [1.83, 8.47, 24.22], [2.48, 6.52, 23.37], [1.18, 7.16, 21.67], [1.81, 5.22, 20.85], [0.53, 5.87, 19.11], [2.52, 6.56, 18.41], [-0.77, 3.27, 29.28], [-0.12, 1.32, 28.44], [-1.41, 1.97, 26.76], [3.13, 7.82, 25.91], [-0.77, 3.27, 24.22], [-0.12, 1.32, 23.37], [-1.42, 1.96, 21.67], [3.13, 7.81, 20.85], [1.84, 8.47, 19.1], [-0.1, 1.22, 18.38], [0.53, 5.87, 29.28], [1.18, 3.92, 28.44], [-0.12, 4.57, 26.76], [0.53, 2.62, 25.91], [0.53, 5.87, 24.22], [1.18, 3.92, 23.37], [-0.12, 4.57, 21.68], [0.52, 2.61, 20.84], [-0.79, 3.23, 19.12], [1.09, 3.91, 18.39]], "relaxed_positions_A": [[-1.95, 3.9, 6.56], [-3.89, 5.85, 6.56], [-3.89, 3.9, 8.41], [-1.95, 5.85, 8.43], [-3.89, 5.84, 10.44], [-1.95, 3.9, 10.44], [-1.92, 5.83, 12.42], [-3.93, 3.87, 12.41], [-1.95, 3.9, 14.3], [-3.86, 5.77, 14.39], [-4.38, 3.76, 16.52], [-1.93, 5.41, 16.6], [-1.95, 7.8, 6.56], [-3.89, 9.74, 6.56], [-3.89, 7.8, 8.41], [-1.95, 9.74, 8.43], [-3.89, 9.74, 10.44], [-1.95, 7.79, 10.44], [-1.97, 9.71, 12.42], [-3.87, 7.75, 12.42], [-1.95, 7.73, 14.49], [-3.9, 9.74, 14.32], [-3.81, 7.33, 16.49], [-2.38, 9.68, 16.58], [-5.84, 3.9, 6.56], [0.0, 1.95, 6.56], [-7.79, 3.9, 8.41], [-5.85, 5.85, 8.43], [0.0, 1.95, 10.44], [-5.84, 3.9, 10.44], [-5.84, 5.84, 12.41], [-0.03, 0.04, 12.42], [-5.91, 3.85, 14.38], [-0.05, 2.02, 14.37], [-0.13, 0.47, 16.48], [-5.86, 5.84, 16.18], [-5.84, 7.8, 6.56], [0.0, 5.85, 6.56], [0.0, 3.9, 8.41], [1.95, 5.85, 8.43], [0.0, 5.84, 10.44], [-5.84, 7.79, 10.44], [1.97, 5.88, 12.42], [0.04, 3.93, 12.41], [-5.78, 7.83, 14.37], [0.06, 5.86, 14.49], [0.46, 4.02, 16.49], [2.33, 5.92, 16.58], [1.95, 7.8, 6.56], [-3.89, 1.95, 6.56], [0.0, 7.8, 8.41], [-1.95, 1.95, 8.43], [-3.89, 1.95, 10.44], [1.95, 7.79, 10.44], [-1.98, 1.97, 12.42], [-0.0, 7.79, 12.43], [1.94, 7.86, 14.48], [-0.07, 9.73, 14.48], [-0.02, 7.8, 16.4], [-1.98, 2.41, 16.59], [-3.3, 11.06, 29.35], [-2.65, 9.11, 28.52], [-3.95, 9.76, 26.83], [-3.31, 7.81, 25.98], [-3.3, 11.06, 24.3], [-2.65, 9.11, 23.45], [-3.95, 9.76, 21.76], [-3.31, 7.81, 20.92], [-4.62, 8.49, 19.21], [-2.66, 9.09, 18.57], [-5.9, 5.86, 29.35], [-5.25, 3.92, 28.52], [-6.55, 4.56, 26.83], [-2.01, 10.41, 25.98], [-5.9, 5.86, 24.3], [-5.25, 3.91, 23.45], [-6.54, 4.57, 21.74], [-1.98, 10.41, 20.91], [-3.28, 11.02, 19.22], [-5.14, 3.9, 18.47], [-4.6, 8.46, 29.35], [-3.95, 6.51, 28.52], [-5.25, 7.16, 26.83], [-4.6, 5.21, 25.98], [-4.6, 8.46, 24.3], [-3.95, 6.51, 23.45], [-5.26, 7.15, 21.74], [-4.6, 5.22, 20.88], [-5.9, 5.86, 19.08], [-3.93, 6.62, 18.47], [-0.7, 9.76, 29.35], [-0.05, 7.81, 28.52], [-1.35, 8.46, 26.83], [-0.71, 6.51, 25.98], [-0.71, 9.76, 24.3], [-0.06, 7.81, 23.45], [-1.35, 8.46, 21.76], [-0.7, 6.51, 20.91], [-2.0, 7.17, 19.21], [-0.05, 7.81, 18.45], [-3.3, 4.56, 29.35], [-2.65, 2.62, 28.52], [-3.95, 3.26, 26.83], [0.59, 9.11, 25.98], [-3.3, 4.56, 24.3], [-2.65, 2.61, 23.45], [-3.95, 3.27, 21.76], [0.59, 9.1, 20.91], [-0.7, 9.76, 19.2], [-2.67, 2.62, 18.56], [-2.0, 7.16, 29.35], [-1.35, 5.21, 28.52], [-2.65, 5.86, 26.83], [-2.01, 3.91, 25.98], [-2.01, 7.16, 24.3], [-1.36, 5.21, 23.45], [-2.66, 5.87, 21.76], [-2.0, 3.91, 20.92], [-3.27, 4.6, 19.21], [-1.34, 5.22, 18.58], [1.89, 8.46, 29.35], [2.54, 6.51, 28.52], [1.24, 7.16, 26.83], [1.89, 5.21, 25.98], [1.89, 8.46, 24.3], [2.54, 6.51, 23.45], [1.24, 7.16, 21.76], [1.87, 5.21, 20.91], [0.58, 5.86, 19.2], [2.55, 6.53, 18.57], [-0.7, 3.27, 29.35], [-0.05, 1.32, 28.52], [-1.35, 1.96, 26.83], [3.19, 7.81, 25.98], [-0.71, 3.26, 24.3], [-0.06, 1.32, 23.45], [-1.35, 1.96, 21.76], [3.19, 7.81, 20.92], [1.89, 8.45, 19.21], [-0.07, 1.2, 18.47], [0.6, 5.86, 29.35], [1.24, 3.92, 28.52], [-0.05, 4.56, 26.83], [0.59, 2.61, 25.98], [0.59, 5.86, 24.3], [1.24, 3.91, 23.45], [-0.06, 4.56, 21.76], [0.59, 2.6, 20.88], [-0.74, 3.23, 19.21], [1.13, 3.92, 18.46]], "largest_force_eV_per_A": 0.062}, "run_times": ["structure search with the learned potential PET-MAD and D3 (150 atoms): 132 s on 16 vCPUs (Intel Xeon).", "r²SCAN+rVV10 relaxation of a slab in our DFT code, 5 runs (60 to 150 atoms): 54 to 881 s each on 16 vCPUs (AMD EPYC, Intel Xeon).", "r²SCAN+rVV10 single point of a slab in our DFT code, 5 runs (60 to 150 atoms): 56 to 550 s each on 16 vCPUs (AMD EPYC, Intel Xeon)."]}